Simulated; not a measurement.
{"formula": "GdCuIn", "space_group": "P-62m", "property": "electric field gradients and quadrupole couplings", "method": {"name": "r²SCAN", "program": "dft", "known_error": "In our tests on 74 crystals, none a known magnet or with a U, 83 quadrupole couplings lay typically 10% from the measured ones, but small ones can be far off, and in four salts with nearly degenerate d orbitals Fe's Mössbauer splittings were mostly 1.6 to 3 times too large."}, "notes": ["The gradients are for atoms at rest. Vzz is the tensor's principal value of largest size. A coupling is the size of eQVzz/h, for the isotope's tabulated quadrupole moment Q (Stone, IAEA, INDC(NDS)-0833, 2021). A site's number counts its element's sites in the structure's order.", "Spin–orbit coupling is left out, which can move the gradients at and beside Gd and In. In our tests it moved some heavy elements' by next to nothing, and Bi's in Bi₂Se₃ by over half.", "The gradient at Gd is less sure than the known error says: in our tests on three metals, Gd's was 0.4 to 1.6 times the measured one.", "The gradients are those of the magnetic state, whose order, uneven filling of the orbitals or slight distortion can give a site a gradient or an asymmetry that the structure's symmetry forbids. Where it makes a site's atoms differ, the largest is given. An NQR line leaves out the hyperfine field of that order, which would split it.", "The remaining notes are on the crystal's structure and ground state.", "r²SCAN can choose the wrong magnetic order in a metal."], "caution": "Some of these results are doubtful; see the notes after them.", "structure": {"cell": {"a": 7.242, "c": 4.227}, "sites": [["Gd", "3f", 0.4136, 0, 0], ["Cu", "1a", 0, 0, 0], ["Cu", "2d", "1/3", "2/3", 0.5], ["In", "3g", 0.7511, 0, 0.5]], "relaxed_in": "r²SCAN", "starting_structure": "a calculated one from the Open Quantum Materials Database"}, "values": {"sites": {"Gd": {"Vzz_1e21_V_per_m2": 3.74, "asymmetry": 0.41, "isotope": "155Gd", "quadrupole_coupling_size_MHz": 115, "highest_NQR_line_MHz": 59.0}, "Cu1": {"Vzz_1e21_V_per_m2": -1.33, "asymmetry": 0.0, "Vzz_axis": "along c", "isotope": "63Cu", "quadrupole_coupling_size_MHz": 7.06, "highest_NQR_line_MHz": 3.53}, "Cu2": {"Vzz_1e21_V_per_m2": 2.43, "asymmetry": 0.0, "Vzz_axis": "along c", "isotope": "63Cu", "quadrupole_coupling_size_MHz": 12.9, "highest_NQR_line_MHz": 6.46}, "In": {"Vzz_1e21_V_per_m2": 6.8, "asymmetry": 0.21, "isotope": "115In", "quadrupole_coupling_size_MHz": 127, "highest_NQR_line_MHz": 21.1}}}, "ground_state": {"method": "r²SCAN", "program": "dft", "energy_above_hull_meV_per_atom": 0, "magnetic_order": "ferromagnetic"}, "notes_on_the_results": {"notes": ["By Löwdin's projections, Cu1's d orbitals hold 9.70 electrons, and dxy + dx²−y² − (dxz + dyz)/2 − dz² is +0.01, with z along the axis of Vzz; Cu2's d orbitals hold 9.70 electrons, and dxy + dx²−y² − (dxz + dyz)/2 − dz² is +0.01, with z along the axis of Vzz. These counts move charge from anions to cations, so they compare only between sites with like neighbours, and to about 0.03 electron. A positive imbalance makes Vzz more positive, but uneven p orbitals, which aren't counted, often outweigh it.", "At Gd and In, a coarser mesh of k-points may change the gradient by up to a quarter, or by 0.04 × 10²¹ V/m² where it is small."]}, "run_times": {"this_property": ["r²SCAN single point with electric field gradients, 2 runs (9 atoms, spin-polarised): 71 s (1,215 k-points) and 2.4 min (2,736 k-points) on 16 vCPUs (AMD EPYC).", "r²SCAN single point (9 atoms, 576 k-points, spin-polarised): 5.5 min on 4 vCPUs (AMD EPYC).", "Together these used 80 vCPU-minutes."]}}